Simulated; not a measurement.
{"material": "amorphous Ga₀.₇Hf₀.₃O₁.₆₅ on Si₃Ge", "family": "amorphous insulators on silicon, germanium and other cubic channels", "design": {"channel": "Si3Ge", "host": "Ga", "guest": "Hf", "share": 0.3, "nitrogen": 0}, "what": "one periodic stack of amorphous Ga₀.₇Hf₀.₃O₁.₆₅ and Si₃Ge(001), with two interfaces", "formula": "Ga34Hf15Ge24O97Si64", "method": "A stack is periodic, with two abrupt interfaces on Si₃Ge(001), and has no native oxide, interlayer, hydrogen or fixed charge. The insulator has just enough extra anions to take the electrons of the faces' cut bonds. The channel is an unstrained, ordered cell of eight atoms, and not a random alloy. The insulator was melted and quenched between the faces by the learned potential PET-MAD, with every mass set to 25 u, under restraints that keep the channel whole, its back bonds free of anions, the anions apart and the film unpolarised. Then r²SCAN relaxed it for up to about eight steps at one k-point, with the channel's inner planes held, and lined up the two sides by the potentials at their atoms. The insulator's edges are medians over 6 cells of the glass alone, which PET-MAD quenched and r²SCAN relaxed. They are from PBE0 with 1/ε∞ of exact exchange, in one snapshot of PET-MAD's zero-point and 300 K vibrations. The channel's edges are HSE06's at r²SCAN's lattice, with the valence edge raised as spin–orbit coupling raises r²SCAN's. The code is our DFT code, but for the channel's lattice and spin–orbit shift and the glass's ε∞, which are VASP's.", "check_against_measurements": {"summary": "This method failed its check, against internal photoemission from one group on 12 channels and photoemission from seven groups on silicon. Between channels, a change in the insulator's conduction edge over the channel's valence edge was 0.68 eV off (root mean square), where 0.5 was allowed and predicting no change gives 0.70. A change of insulator was 0.69 eV off for electrons, against 0.64, and 0.87 for holes, against 0.92. Without silica, both were about twice as far off as predicting no change. Against internal photoemission, the conduction edges of insulators other than silica lay 0.5 eV too low on silicon, on average, and 0.5 eV too high on germanium. Barriers for holes were 0.7 eV too high on average, and Al₂O₃'s and HfO₂'s on silicon 0.9 to 2.3 eV too high. Nine of the alloy channels weren't compared, SiGe among them. The channel's gap, which the barrier for electrons subtracts, is unchecked, as are the density, the permittivity and the bonds.", "properties": {}}, "caveats": ["The potential feels no long-range field, and it sets where the ions near the interface end up, and so the interface's dipole. Melting eight pairs again in r²SCAN moved their mean barriers by up to 0.7 eV, and the standard errors leave that out.", "A stack has a gap if r²SCAN gives it over 0.3 eV at its one k-point. The others are averaged in, and the mean is unsound if they are the majority.", "By our own rule, a cell is partly crystallised if its cations' strongest Bragg peak is over half a perfect crystal's. Glassy ones have 0.15 to 0.4 of it, and some lie between.", "The hybrid's gaps of these glasses can miss those of real films by about 2 eV either way. Silica's is 9.9 eV against a measured 8.9 (Afanas'ev and Stesmans, 2000)."], "this_stack": {"electron_barrier_ev": -0.054, "hole_barrier_ev": 4.422, "r2scan_gap_at_one_k_point_ev": 0.471}, "mean_of_all_stacks": {"electron_barrier_ev": 0.221, "hole_barrier_ev": 4.148, "percent_with_a_gap": 50.0}, "partly_crystallised": false, "strongest_bragg_peak_of_the_cations": 0.182, "mean_atom_of_the_channel_faces": {"bonds_to_insulator_anions": 2.0, "bonds_to_insulator_cations": 0.0, "bonds_along_the_face": 0.0, "share_with_under_four_bonds": 0.0}, "largest_force_left_ev_angstrom": 0.077, "quench_ps": 14.7, "structure_from_learned_potential": {"lattice_angstrom": [[10.99, 0.0, 0.0], [0.0, 10.99, 0.0], [0.0, 0.0, 31.566]], "sites_fractional": [["Si", 0.0336, 0.021, 0.4425], ["Si", 0.2383, 0.2214, 0.4296], ["Si", 0.9829, 0.4822, 0.4352], ["Si", 0.2762, 0.7741, 0.4431], ["Si", 0.4761, 0.9839, 0.4331], ["Si", 0.7862, 0.2724, 0.4345], ["Si", 0.5217, 0.528, 0.4397], ["Si", 0.7249, 0.7347, 0.4402], ["Ge", 0.1249, 0.3728, 0.3923], ["Si", 0.3754, 0.1184, 0.3867], ["Ge", 0.1245, 0.8689, 0.3973], ["Si", 0.3788, 0.6316, 0.396], ["Ge", 0.6244, 0.3743, 0.3962], ["Si", 0.8885, 0.1233, 0.3946], ["Ge", 0.623, 0.8717, 0.3934], ["Si", 0.8731, 0.6299, 0.3956], ["Si", 0.0009, 0.2485, 0.3478], ["Ge", 0.2447, 0.9921, 0.3472], ["Si", 0.9984, 0.7493, 0.3508], ["Ge", 0.2539, 0.5042, 0.3504], ["Si", 0.5019, 0.2514, 0.3488], ["Ge", 0.7534, 0.0018, 0.3506], ["Si", 0.4984, 0.7495, 0.3485], ["Ge", 0.7502, 0.5023, 0.3497], ["Si", 0.1236, 0.1264, 0.3046], ["Si", 0.3764, 0.3736, 0.3046], ["Si", 0.1236, 0.6264, 0.3046], ["Si", 0.3764, 0.8736, 0.3046], ["Si", 0.6236, 0.1264, 0.3046], ["Si", 0.8764, 0.3736, 0.3046], ["Si", 0.6236, 0.6264, 0.3046], ["Si", 0.8764, 0.8736, 0.3046], ["Si", 0.9986, 0.0014, 0.2621], ["Si", 0.2514, 0.2486, 0.2621], ["Si", 0.9986, 0.5014, 0.2621], ["Si", 0.2514, 0.7486, 0.2621], ["Si", 0.4986, 0.0014, 0.2621], ["Si", 0.7514, 0.2486, 0.2621], ["Si", 0.4986, 0.5014, 0.2621], ["Si", 0.7514, 0.7486, 0.2621], ["Ge", 0.1236, 0.3736, 0.2186], ["Si", 0.3764, 0.1264, 0.2186], ["Ge", 0.1236, 0.8736, 0.2186], ["Si", 0.3764, 0.6264, 0.2186], ["Ge", 0.6236, 0.3736, 0.2186], ["Si", 0.8764, 0.1264, 0.2186], ["Ge", 0.6236, 0.8736, 0.2186], ["Si", 0.8764, 0.6264, 0.2186], ["Si", 0.9986, 0.2486, 0.1741], ["Ge", 0.2514, 0.0014, 0.1741], ["Si", 0.9986, 0.7486, 0.1741], ["Ge", 0.2514, 0.5014, 0.1741], ["Si", 0.4986, 0.2486, 0.1741], ["Ge", 0.7514, 0.0014, 0.1741], ["Si", 0.4986, 0.7486, 0.1741], ["Ge", 0.7514, 0.5014, 0.1741], ["Si", 0.1236, 0.1264, 0.1306], ["Si", 0.3764, 0.3736, 0.1306], ["Si", 0.1236, 0.6264, 0.1306], ["Si", 0.3764, 0.8736, 0.1306], ["Si", 0.6236, 0.1264, 0.1306], ["Si", 0.8764, 0.3736, 0.1306], ["Si", 0.6236, 0.6264, 0.1306], ["Si", 0.8764, 0.8736, 0.1306], ["Si", 0.0011, 0.9964, 0.089], ["Si", 0.2531, 0.2517, 0.087], ["Si", 0.0002, 0.5026, 0.0857], ["Si", 0.2517, 0.7518, 0.0867], ["Si", 0.4959, 0.0007, 0.0872], ["Si", 0.7501, 0.2527, 0.0881], ["Si", 0.5009, 0.4999, 0.0867], ["Si", 0.7532, 0.7488, 0.0867], ["Ge", 0.1312, 0.3779, 0.0421], ["Si", 0.3798, 0.1322, 0.0425], ["Ge", 0.1201, 0.8732, 0.0421], ["Si", 0.3843, 0.6325, 0.0445], ["Ge", 0.6268, 0.3751, 0.041], ["Si", 0.8811, 0.1274, 0.0493], ["Ge", 0.6184, 0.869, 0.0448], ["Si", 0.8859, 0.6364, 0.0406], ["Si", 0.0086, 0.2381, 0.0044], ["Ge", 0.2203, 0.0321, 0.001], ["Si", 0.0313, 0.731, 0.9927], ["Ge", 0.2539, 0.5222, 0.997], ["Si", 0.5305, 0.2244, 0.9982], ["Ge", 0.7428, 0.0118, 0.0067], ["Si", 0.5188, 0.7311, 0.9972], ["Ge", 0.7402, 0.5282, 0.9968], ["O", 0.9772, 0.9933, 0.6415], ["O", 0.7897, 0.5121, 0.9394], ["O", 0.5867, 0.2347, 0.6466], ["Hf", 0.8498, 0.1302, 0.7558], ["O", 0.0801, 0.3011, 0.8093], ["Ga", 0.7431, 0.2801, 0.6715], ["O", 0.8658, 0.2274, 0.6368], ["Ga", 0.3942, 0.3544, 0.5053], ["O", 0.7367, 0.9827, 0.6496], ["O", 0.1026, 0.3077, 0.6081], ["Ga", 0.8119, 0.8752, 0.8173], ["O", 0.4619, 0.4893, 0.4847], ["Ga", 0.5797, 0.9194, 0.7701], ["O", 0.7596, 0.8073, 0.483], ["O", 0.6099, 0.4341, 0.7866], ["O", 0.629, 0.6253, 0.453], ["O", 0.0987, 0.8861, 0.8636], ["Ga", 0.0221, 0.5459, 0.5322], ["O", 0.4905, 0.2646, 0.9511], ["O", 0.3465, 0.1521, 0.8828], ["O", 0.8362, 0.9491, 0.8671], ["O", 0.1318, 0.6261, 0.9864], ["O", 0.623, 0.6336, 0.9833], ["O", 0.5927, 0.6274, 0.7404], ["Ga", 0.7595, 0.6227, 0.8924], ["Hf", 0.5736, 0.6139, 0.8103], ["Ga", 0.5499, 0.6175, 0.5935], ["Ga", 0.2764, 0.6501, 0.7632], ["Ga", 0.3315, 0.6532, 0.6605], ["Ga", 0.792, 0.7897, 0.5384], ["O", 0.9589, 0.8102, 0.7936], ["O", 0.6508, 0.002, 0.5588], ["Hf", 0.2525, 0.7462, 0.555], ["Hf", 0.8965, 0.6094, 0.6844], ["O", 0.8967, 0.5574, 0.7492], ["Hf", 0.5783, 0.0501, 0.6761], ["O", 0.1942, 0.0687, 0.5613], ["Ga", 0.3216, 0.5557, 0.894], ["Ga", 0.7318, 0.9236, 0.9099], ["O", 0.3322, 0.7025, 0.7137], ["O", 0.0048, 0.9705, 0.4892], ["O", 0.4538, 0.788, 0.9563], ["O", 0.255, 0.4183, 0.8613], ["O", 0.6661, 0.7623, 0.9003], ["O", 0.9223, 0.4169, 0.5545], ["O", 0.636, 0.1249, 0.9884], ["Hf", 0.2242, 0.0016, 0.8894], ["O", 0.0262, 0.4678, 0.6914], ["O", 0.454, 0.3987, 0.7135], ["O", 0.8786, 0.6444, 0.5437], ["Ga", 0.8689, 0.3688, 0.9228], ["Hf", 0.5198, 0.163, 0.8992], ["O", 0.5282, 0.0465, 0.4759], ["Ga", 0.6015, 0.7323, 0.6952], ["Hf", 0.0835, 0.0952, 0.689], ["Ga", 0.9448, 0.2834, 0.5874], ["O", 0.3671, 0.8834, 0.8732], ["O", 0.428, 0.137, 0.702], ["O", 0.8794, 0.3815, 0.4491], ["O", 0.0496, 0.5348, 0.4769], ["Ga", 0.3572, 0.4128, 0.7617], ["O", 0.0331, 0.5387, 0.8086], ["Ga", 0.0947, 0.4947, 0.8597], ["Ga", 0.5405, 0.892, 0.5799], ["O", 0.2681, 0.4866, 0.646], ["Ga", 0.2989, 0.4862, 0.5857], ["O", 0.7127, 0.1583, 0.713], ["O", 0.5805, 0.994, 0.9024], ["O", 0.7699, 0.7523, 0.6891], ["O", 0.2111, 0.2556, 0.6843], ["O", 0.24, 0.7455, 0.6251], ["Ga", 0.335, 0.1069, 0.7506], ["Hf", 0.0295, 0.4187, 0.7563], ["O", 0.7426, 0.7168, 0.8084], ["O", 0.1357, 0.1282, 0.4488], ["O", 0.2036, 0.4858, 0.7514], ["O", 0.3446, 0.1776, 0.6127], ["O", 0.3272, 0.5015, 0.9482], ["O", 0.1073, 0.8512, 0.572], ["Ga", 0.9027, 0.6481, 0.802], ["O", 0.2527, 0.9807, 0.9497], ["Ga", 0.3158, 0.0072, 0.6064], ["Ga", 0.5847, 0.3222, 0.5874], ["O", 0.1083, 0.1549, 0.8769], ["O", 0.4489, 0.3994, 0.6117], ["Hf", 0.239, 0.245, 0.8397], ["O", 0.1627, 0.6287, 0.8865], ["Ga", 0.8711, 0.8948, 0.6769], ["O", 0.9958, 0.7647, 0.6693], ["O", 0.3955, 0.5555, 0.7913], ["O", 0.5091, 0.6649, 0.6499], ["Hf", 0.3958, 0.2903, 0.6619], ["Ga", 0.4923, 0.7908, 0.8998], ["Ga", 0.1331, 0.3885, 0.6589], ["O", 0.8731, 0.9126, 0.565], ["O", 0.734, 0.4314, 0.6939], ["O", 0.1788, 0.0389, 0.7406], ["O", 0.7308, 0.9822, 0.7806], ["O", 0.6892, 0.5157, 0.8541], ["O", 0.1585, 0.5806, 0.5634], ["O", 0.4399, 0.0083, 0.7811], ["O", 0.638, 0.7541, 0.573], ["O", 0.3949, 0.6196, 0.5711], ["Ga", 0.6931, 0.3494, 0.832], ["Ga", 0.1032, 0.8529, 0.6329], ["O", 0.9519, 0.1332, 0.5627], ["Hf", 0.0948, 0.9383, 0.7949], ["O", 0.4847, 0.9726, 0.6292], ["O", 0.9936, 0.3846, 0.8838], ["O", 0.9107, 0.6615, 0.8686], ["O", 0.3769, 0.8829, 0.4488], ["Ga", 0.0401, 0.7501, 0.8919], ["O", 0.8575, 0.5482, 0.6302], ["O", 0.6484, 0.4861, 0.579], ["O", 0.7444, 0.2087, 0.4785], ["O", 0.7996, 0.2615, 0.8848], ["O", 0.5095, 0.2674, 0.5358], ["O", 0.9933, 0.7794, 0.9467], ["O", 0.5133, 0.7967, 0.8037], ["O", 0.2418, 0.74, 0.492], ["O", 0.8025, 0.9507, 0.9606], ["O", 0.5699, 0.2575, 0.8518], ["O", 0.2722, 0.3629, 0.5467], ["Ga", 0.8094, 0.5257, 0.577], ["O", 0.3279, 0.2563, 0.7818], ["O", 0.1065, 0.1424, 0.9849], ["O", 0.2336, 0.795, 0.7907], ["O", 0.2045, 0.9881, 0.6515], ["O", 0.919, 0.3087, 0.9727], ["O", 0.9419, 0.9956, 0.7213], ["O", 0.3234, 0.2597, 0.4681], ["Ga", 0.2219, 0.2249, 0.5747], ["Ga", 0.3646, 0.8845, 0.8144], ["Hf", 0.8071, 0.0601, 0.5957], ["O", 0.5687, 0.8935, 0.7122], ["Hf", 0.6259, 0.1395, 0.5162], ["O", 0.7162, 0.2197, 0.5717], ["O", 0.8236, 0.2715, 0.8005], ["O", 0.237, 0.0348, 0.8209], ["O", 0.4555, 0.6381, 0.872], ["Ga", 0.6089, 0.4623, 0.7292], ["O", 0.9663, 0.0705, 0.8052], ["Ga", 0.0403, 0.9912, 0.5452], ["O", 0.377, 0.8871, 0.5657], ["O", 0.983, 0.2365, 0.7277], ["Hf", 0.9516, 0.2173, 0.8486]]}, "structure_after_r2scan": {"lattice_angstrom": [[10.99, 0.0, 0.0], [0.0, 10.99, 0.0], [0.0, 0.0, 31.566]], "sites_fractional": [["Si", 0.0269, 0.0221, 0.4402], ["Si", 0.2351, 0.2214, 0.4297], ["Si", 0.9781, 0.4831, 0.4345], ["Si", 0.2764, 0.7766, 0.4416], ["Si", 0.4741, 0.9873, 0.4326], ["Si", 0.7823, 0.2726, 0.4337], ["Si", 0.518, 0.5266, 0.4374], ["Si", 0.7223, 0.7313, 0.4384], ["Ge", 0.1244, 0.3755, 0.3933], ["Si", 0.3739, 0.1217, 0.3871], ["Ge", 0.1215, 0.8685, 0.3976], ["Si", 0.3772, 0.6332, 0.3955], ["Ge", 0.6207, 0.3723, 0.3959], ["Si", 0.8845, 0.1248, 0.3941], ["Ge", 0.6218, 0.8743, 0.3938], ["Si", 0.872, 0.6306, 0.3951], ["Si", 0.0014, 0.2492, 0.348], ["Ge", 0.2444, 0.9926, 0.3474], ["Si", 0.9981, 0.7487, 0.35], ["Ge", 0.2533, 0.5045, 0.3498], ["Si", 0.5007, 0.2505, 0.348], ["Ge", 0.7529, 0.0021, 0.3498], ["Si", 0.4985, 0.7505, 0.3482], ["Ge", 0.7492, 0.5013, 0.3494], ["Si", 0.1236, 0.1264, 0.3046], ["Si", 0.3764, 0.3736, 0.3046], ["Si", 0.1236, 0.6264, 0.3046], ["Si", 0.3764, 0.8736, 0.3046], ["Si", 0.6236, 0.1264, 0.3046], ["Si", 0.8764, 0.3736, 0.3046], ["Si", 0.6236, 0.6264, 0.3046], ["Si", 0.8764, 0.8736, 0.3046], ["Si", 0.9986, 0.0014, 0.2621], ["Si", 0.2514, 0.2486, 0.2621], ["Si", 0.9986, 0.5014, 0.2621], ["Si", 0.2514, 0.7486, 0.2621], ["Si", 0.4986, 0.0014, 0.2621], ["Si", 0.7514, 0.2486, 0.2621], ["Si", 0.4986, 0.5014, 0.2621], ["Si", 0.7514, 0.7486, 0.2621], ["Ge", 0.1236, 0.3736, 0.2186], ["Si", 0.3764, 0.1264, 0.2186], ["Ge", 0.1236, 0.8736, 0.2186], ["Si", 0.3764, 0.6264, 0.2186], ["Ge", 0.6236, 0.3736, 0.2186], ["Si", 0.8764, 0.1264, 0.2186], ["Ge", 0.6236, 0.8736, 0.2186], ["Si", 0.8764, 0.6264, 0.2186], ["Si", 0.9986, 0.2486, 0.1741], ["Ge", 0.2514, 0.0014, 0.1741], ["Si", 0.9986, 0.7486, 0.1741], ["Ge", 0.2514, 0.5014, 0.1741], ["Si", 0.4986, 0.2486, 0.1741], ["Ge", 0.7514, 0.0014, 0.1741], ["Si", 0.4986, 0.7486, 0.1741], ["Ge", 0.7514, 0.5014, 0.1741], ["Si", 0.1236, 0.1264, 0.1306], ["Si", 0.3764, 0.3736, 0.1306], ["Si", 0.1236, 0.6264, 0.1306], ["Si", 0.3764, 0.8736, 0.1306], ["Si", 0.6236, 0.1264, 0.1306], ["Si", 0.8764, 0.3736, 0.1306], ["Si", 0.6236, 0.6264, 0.1306], ["Si", 0.8764, 0.8736, 0.1306], ["Si", 0.9982, 0.9964, 0.0886], ["Si", 0.252, 0.252, 0.087], ["Si", 0.0004, 0.5016, 0.0859], ["Si", 0.2507, 0.7513, 0.0871], ["Si", 0.4962, 0.9995, 0.0872], ["Si", 0.7497, 0.252, 0.088], ["Si", 0.5003, 0.4985, 0.0868], ["Si", 0.7512, 0.7513, 0.0864], ["Ge", 0.1274, 0.3749, 0.0415], ["Si", 0.3769, 0.1286, 0.0431], ["Ge", 0.1175, 0.8705, 0.0422], ["Si", 0.3801, 0.6288, 0.0449], ["Ge", 0.6238, 0.3706, 0.0401], ["Si", 0.8759, 0.1253, 0.0481], ["Ge", 0.6162, 0.8701, 0.0426], ["Si", 0.8837, 0.6348, 0.0413], ["Si", 0.0079, 0.2314, 0.0044], ["Ge", 0.2187, 0.0281, 0.0022], ["Si", 0.0276, 0.7266, 0.9938], ["Ge", 0.2483, 0.5205, 0.9979], ["Si", 0.521, 0.2226, 0.9979], ["Ge", 0.7356, 0.0168, 0.0038], ["Si", 0.5137, 0.7257, 0.998], ["Ge", 0.7359, 0.5276, 0.9993], ["O", 0.963, 0.9847, 0.6405], ["O", 0.7885, 0.508, 0.9414], ["O", 0.5764, 0.2296, 0.6475], ["Hf", 0.8379, 0.1228, 0.7572], ["O", 0.0722, 0.2921, 0.8099], ["Ga", 0.7326, 0.2737, 0.6733], ["O", 0.8576, 0.2225, 0.6387], ["Ga", 0.3866, 0.3561, 0.5048], ["O", 0.724, 0.9769, 0.6497], ["O", 0.0913, 0.3104, 0.6079], ["Ga", 0.7995, 0.8659, 0.8172], ["O", 0.455, 0.4875, 0.4821], ["Ga", 0.568, 0.9104, 0.7706], ["O", 0.7558, 0.8012, 0.4822], ["O", 0.5998, 0.4259, 0.7908], ["O", 0.6274, 0.621, 0.4509], ["O", 0.0865, 0.8776, 0.8644], ["Ga", 0.0106, 0.5458, 0.5325], ["O", 0.4681, 0.262, 0.9519], ["O", 0.3385, 0.1398, 0.8838], ["O", 0.8176, 0.9516, 0.8647], ["O", 0.1283, 0.6236, 0.9836], ["O", 0.62, 0.6308, 0.9828], ["O", 0.5832, 0.6194, 0.7419], ["Ga", 0.7527, 0.6155, 0.8958], ["Hf", 0.5631, 0.6072, 0.8147], ["Ga", 0.54, 0.6212, 0.5941], ["Ga", 0.2691, 0.6429, 0.7642], ["Ga", 0.319, 0.6548, 0.6607], ["Ga", 0.7821, 0.7885, 0.5379], ["O", 0.9472, 0.802, 0.7937], ["O", 0.6407, 0.0069, 0.5595], ["Hf", 0.2431, 0.7476, 0.5536], ["Hf", 0.8864, 0.6035, 0.6862], ["O", 0.8886, 0.552, 0.7506], ["Hf", 0.5672, 0.0436, 0.6776], ["O", 0.1836, 0.0723, 0.561], ["Ga", 0.3177, 0.5525, 0.8954], ["Ga", 0.7235, 0.9161, 0.9097], ["O", 0.3206, 0.6971, 0.7144], ["O", 0.9971, 0.9742, 0.4877], ["O", 0.4441, 0.7759, 0.9567], ["O", 0.252, 0.4107, 0.861], ["O", 0.6616, 0.7556, 0.9006], ["O", 0.912, 0.4164, 0.5551], ["O", 0.6224, 0.1224, 0.9803], ["Hf", 0.214, 0.9925, 0.8917], ["O", 0.019, 0.4651, 0.6932], ["O", 0.4441, 0.3909, 0.7159], ["O", 0.8701, 0.6456, 0.547], ["Ga", 0.8669, 0.3663, 0.924], ["Hf", 0.5091, 0.1494, 0.9043], ["O", 0.5265, 0.0528, 0.4753], ["Ga", 0.5889, 0.7237, 0.6969], ["Hf", 0.071, 0.091, 0.69], ["Ga", 0.9312, 0.2828, 0.5885], ["O", 0.3514, 0.873, 0.8737], ["O", 0.4159, 0.1308, 0.7026], ["O", 0.8747, 0.3822, 0.4481], ["O", 0.0398, 0.536, 0.4774], ["Ga", 0.3471, 0.4049, 0.7642], ["O", 0.0208, 0.5267, 0.8106], ["Ga", 0.0929, 0.485, 0.8605], ["Ga", 0.5298, 0.8966, 0.5797], ["O", 0.2553, 0.4901, 0.6457], ["Ga", 0.2882, 0.4889, 0.5862], ["O", 0.7013, 0.1509, 0.714], ["O", 0.5625, 0.9719, 0.9025], ["O", 0.7568, 0.7444, 0.6882], ["O", 0.2002, 0.2538, 0.6842], ["O", 0.2298, 0.7476, 0.625], ["Ga", 0.3232, 0.0997, 0.7514], ["Hf", 0.0199, 0.4116, 0.7577], ["O", 0.732, 0.7073, 0.8094], ["O", 0.1309, 0.1267, 0.4461], ["O", 0.1942, 0.4787, 0.7532], ["O", 0.334, 0.1777, 0.6129], ["O", 0.3183, 0.4934, 0.9483], ["O", 0.0981, 0.8528, 0.5706], ["Ga", 0.8929, 0.6395, 0.8047], ["O", 0.2488, 0.9709, 0.9506], ["Ga", 0.303, 0.0083, 0.6062], ["Ga", 0.5761, 0.3238, 0.5884], ["O", 0.0991, 0.1446, 0.8769], ["O", 0.4401, 0.3974, 0.6137], ["Hf", 0.2317, 0.2353, 0.8416], ["O", 0.1583, 0.6229, 0.8851], ["Ga", 0.8583, 0.8879, 0.6769], ["O", 0.9841, 0.7585, 0.6691], ["O", 0.3872, 0.5488, 0.7923], ["O", 0.4965, 0.6657, 0.6502], ["Hf", 0.3872, 0.2863, 0.6631], ["Ga", 0.4873, 0.7966, 0.9015], ["Ga", 0.1238, 0.3878, 0.6593], ["O", 0.8617, 0.9136, 0.5634], ["O", 0.7223, 0.424, 0.6965], ["O", 0.1674, 0.0337, 0.7406], ["O", 0.7207, 0.972, 0.7793], ["O", 0.6807, 0.5091, 0.8572], ["O", 0.1489, 0.5828, 0.5626], ["O", 0.4284, 0.9995, 0.7807], ["O", 0.6262, 0.7573, 0.5726], ["O", 0.3856, 0.6206, 0.5712], ["Ga", 0.6841, 0.3404, 0.8373], ["Ga", 0.0899, 0.8508, 0.6318], ["O", 0.9414, 0.1328, 0.5633], ["Hf", 0.0844, 0.9285, 0.7978], ["O", 0.4736, 0.9744, 0.6292], ["O", 0.9915, 0.3759, 0.8846], ["O", 0.902, 0.6563, 0.8698], ["O", 0.3749, 0.8868, 0.4488], ["Ga", 0.0339, 0.7398, 0.894], ["O", 0.8517, 0.5341, 0.6325], ["O", 0.6388, 0.4895, 0.5807], ["O", 0.7409, 0.2105, 0.4784], ["O", 0.7923, 0.266, 0.8842], ["O", 0.5056, 0.2737, 0.5356], ["O", 0.9851, 0.7752, 0.9475], ["O", 0.5028, 0.7901, 0.8046], ["O", 0.2394, 0.7423, 0.4909], ["O", 0.8, 0.9606, 0.9571], ["O", 0.5618, 0.244, 0.8572], ["O", 0.2672, 0.3653, 0.5476], ["Ga", 0.801, 0.5245, 0.5791], ["O", 0.3181, 0.2474, 0.7832], ["O", 0.1062, 0.1372, 0.9838], ["O", 0.2234, 0.7883, 0.7907], ["O", 0.1898, 0.9882, 0.6507], ["O", 0.9174, 0.2966, 0.9713], ["O", 0.9282, 0.9916, 0.7201], ["O", 0.3109, 0.2531, 0.4717], ["Ga", 0.2121, 0.228, 0.575], ["Ga", 0.3534, 0.8781, 0.8155], ["Hf", 0.7989, 0.0568, 0.5965], ["O", 0.557, 0.8863, 0.7125], ["Hf", 0.6211, 0.145, 0.5161], ["O", 0.7116, 0.2244, 0.5733], ["O", 0.8121, 0.2621, 0.8016], ["O", 0.2277, 0.0263, 0.8215], ["O", 0.4498, 0.6359, 0.8722], ["Ga", 0.5994, 0.4538, 0.7332], ["O", 0.9578, 0.0632, 0.8049], ["Ga", 0.0313, 0.994, 0.5436], ["O", 0.3662, 0.8901, 0.5652], ["O", 0.9708, 0.2305, 0.7286], ["Hf", 0.9435, 0.2103, 0.8493]]}, "definitions": "The barrier for holes is the channel's valence edge less the insulator's, and that for electrons is the insulator's conduction edge less the channel's. By our own rule, the glass's valence edge passes over one filled level for every 20 anions, which in oxides usually puts it 0.2 to 0.7 eV under the highest, and with nitrogen can put it further. Its conduction edge passes over up to as many empty levels that are spread over fewer than ten atoms.", "run_times": ["r²SCAN and HSE06 on the channel's crystal in our DFT code (8 atoms): 120 s on 16 vCPUs (Intel Xeon).", "melt, quench and vibrations of the glass with PET-MAD, 6 runs (114 atoms): 2,426 to 3,129 s each on 4 vCPUs (AMD EPYC).", "r²SCAN relaxation of the glass in our DFT code, 6 runs (114 atoms): 169 to 341 s each on 16 vCPUs (AMD EPYC, Intel Xeon).", "levels of the glass in our DFT code, once with HSE06 and twice with dielectric-dependent PBE0, 6 runs (114 atoms): 512 to 925 s each on 16 vCPUs (AMD EPYC, Intel Xeon).", "melt and quench of the insulator on the channel with PET-MAD, 10 runs (234 atoms): 522 to 1,609 s each on 16 vCPUs (AMD EPYC, Intel Xeon).", "r²SCAN relaxation of the stack in our DFT code, 10 runs (234 atoms): 173 to 796 s each on 16 vCPUs (AMD EPYC, Intel Xeon)."]}